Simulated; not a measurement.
{"formula": "ZrAl3", "space_group": "I4/mmm", "property": "electric field gradients and quadrupole couplings", "method": {"name": "r²SCAN", "program": "dft", "known_error": "In our tests on 74 crystals, 83 quadrupole couplings of various elements lay typically 10% from the measured ones, and within 25% four times in five, though small ones can be far off."}, "notes": ["The gradients are for atoms at rest. Vzz is the tensor's principal value of largest size. A coupling is the size of eQVzz/h, for the isotope's tabulated quadrupole moment Q (Stone, IAEA, INDC(NDS)-0833, 2021). A site's number counts its element's sites in the structure's order.", "The remaining notes are on the crystal's structure and ground state.", "A crystal with this formula and space group has been made, but this one began from another, predicted structure, and needn't have the same arrangement of atoms."], "caution": "Some of these results are doubtful; see the notes after them.", "values": {"sites": {"Zr": {"Vzz_1e21_V_per_m2": -4.13, "asymmetry": 0.0, "isotope": "91Zr", "quadrupole_coupling_size_MHz": 17.6, "highest_NQR_line_MHz": 5.27}, "Al1": {"Vzz_1e21_V_per_m2": 3.61, "asymmetry": 0.0, "Vzz_axis": "along c", "isotope": "27Al", "quadrupole_coupling_size_MHz": 12.8, "highest_NQR_line_MHz": 3.84}, "Al2": {"Vzz_1e21_V_per_m2": -1.32, "asymmetry": 0.0, "Vzz_axis": "along c", "isotope": "27Al", "quadrupole_coupling_size_MHz": 4.69, "highest_NQR_line_MHz": 1.41}}}, "structure": {"cell": {"a": 3.943, "c": 8.981}, "sites": [["Zr", "2a", 0, 0, 0], ["Al", "2b", 0, 0, 0.5], ["Al", "4d", 0, 0.5, 0.25]], "relaxed_in": "r²SCAN", "starting_structure": "a calculated one from the Alexandria database"}, "ground_state": {"method": "r²SCAN", "program": "dft", "energy_above_hull_meV_per_atom": 32, "magnetic_order": "none"}, "notes_on_the_results": {"notes": ["By Löwdin's projections, Al1's p orbital along the axis of Vzz holds 0.54 electrons, and the two across it 0.74 each on average; Al2's p orbital along the axis of Vzz holds 0.82 electrons, and the two across it 0.70 each on average. These counts move charge from anions to cations, so they compare only between sites with like neighbours, and to about 0.03 electron. In our tests such counts followed large changes of a gradient, but not always those of about 10%.", "At Zr, a coarser mesh of k-points may change the gradient by up to a quarter, or by 0.04 × 10²¹ V/m² where it is small.", "The remaining notes are on the crystal's structure and ground state.", "The crystal lies 32 meV per atom above another structure of this formula, a measured one (COD 2100751) in space group I4/mmm too but with its atoms arranged differently."]}, "run_times": {"this_property": ["r²SCAN single point with electric field gradients (4 atoms, 16,000 k-points): 12 s on 16 vCPUs (Intel Xeon).", "r²SCAN single point with electric field gradients (4 atoms, 5,400 k-points): 19 s on 4 vCPUs (Intel Xeon).", "r²SCAN single point (4 atoms, 3,200 k-points): 17 s on 4 vCPUs (Intel Xeon).", "Together these used 5.6 vCPU-minutes."]}}